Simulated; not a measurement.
{"formula": "BaCoP2O7", "space_group": "P-1", "property": "altermagnetism and spin splitting", "method": {"name": "r²SCAN+U (U = 2.3 eV on Co)", "program": "dft", "known_error": "Its classing of a given order agreed with a second analysis for all 137 antiferromagnets in our tests, so it is as sure as the calculated order and structure."}, "notes": ["These values belong to the calculated collinear order, which may well not be the real one, and another order would have others.", "The remaining notes are on the crystal's structure and ground state.", "In our tests on oxides, the gap in r²SCAN with a U missed measured ones by 0.5 eV on average, and was about as often too wide as too narrow.", "r²SCAN+U can choose the wrong magnetic order, or give one to a crystal that really has none."], "structure": {"cell": {"a": 5.338, "b": 7.331, "c": 7.596, "alpha": 102.74, "beta": 91.92, "gamma": 94.05}, "sites": [["Ba", "2i", 0.2033, 0.2762, 0.4316], ["Co", "2i", 0.1973, 0.1158, 0.8959], ["P", "2i", 0.2913, 0.6885, 0.9007], ["P", "2i", 0.2998, 0.7683, 0.2869], ["O", "2i", 0.0727, 0.8867, 0.2997], ["O", "2i", 0.105, 0.8439, 0.9105], ["O", "2i", 0.212, 0.5201, 0.7553], ["O", "2i", 0.2729, 0.6263, 0.0911], ["O", "2i", 0.296, 0.6511, 0.4271], ["O", "2i", 0.4394, 0.2278, 0.106], ["O", "2i", 0.4528, 0.1115, 0.7031]], "relaxed_in": "r²SCAN+U (U = 2.3 eV on Co)", "starting_structure": "a measured one from the Crystallography Open Database"}, "values": {"is_altermagnet": false, "largest_spin_moment_within_a_sphere_μB": 2.59}, "ground_state": {"method": "r²SCAN+U", "program": "dft", "energy_above_hull_meV_per_atom": 0, "magnetic_order": "antiferromagnetic"}, "notes_on_the_results": {"notes": ["In the calculated order, spins are parallel out to 3.28 Å, and opposed in all of the Co–Co pairs at 4.18 Å and in all at 5.34 Å. The real crystal's pattern can be another.", "It isn't an altermagnet, since a translation takes one spin's atoms to the other's, which makes the two spins' bands the same at every k-point. None of the orders that were searched is one."]}}